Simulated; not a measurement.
{"material": "amorphous SiO₂/largely crystalline HfO₂ with an oxide layer of 75% B and 25% Li", "family": "dipole layers between amorphous silica and largely crystalline hafnia", "design": {"dopant": "Li", "codopant": "B", "share": 75}, "added_cations_1e14_per_cm2": {"B": 5.44, "Li": 1.81}, "method": "Learned potentials made this structure. NEP89 quenched the two films, and PET-MAD relaxed them, and then, with every mass set to 25 u, melted the middle of the stack at 5000 K, held it at 3200 K for 4.5 ps, cooled it to 1400 K in 9 ps and then to 100 K, and relaxed it. r²SCAN at 500 eV (PAW, Γ point, dipole correction) then relaxed it for up to 12 steps, towards 0.12 eV/Å. Atoms tagged 0 stayed where the potentials put them, and those tagged 2 moved as one body. The undoped stacks' and crystalline oxides' values were calculated beforehand in the DFT code, with the same PAW files. A threshold shift is the vacuum step of a blank, which is the same stack with a layer of HfO₂, less this stack's.", "check_against_measurements": "This method missed its check: for six elements, differences between mean shifts were 0.32 V off, where 0.25 was allowed and predicting no change gives 0.44. That supports a large change's direction, and not its size. The other quantities are unchecked. No measured shift was compared for B. No measured shift was compared for Li.", "limits": "There is no silicon channel, gate metal or fixed charge, and the layer was put at the interface by hand. The potentials have no explicit long-range electrostatics. PET-MAD's energies favour large dipoles more than r²SCAN's do, so it probably exaggerates differences between layers. The slab's free faces can set its gap. The melt's height is fixed by an assumed volume for each oxide, which the added thickness mostly repeats.", "note": "This is one small glass. Its step scatters from glass to glass by 0.6 to 1.2 V, depending on the layer, so only the mean of many is a prediction. A state's shares are as the DFT code divides it among the atoms, and another division would give other shares.", "zero_of_the_shifts": "The blank only adds HfO₂ to HfO₂, which should shift nothing, yet its vacuum step lies 0.26 ± 0.05 V from that of the stack with no layer, for an unknown cause. So the zero of these shifts is unsure by about that much, and those from the blank were mostly more negative than the measured ones.", "threshold_shift_of_all_cells_V": {"mean": -0.619, "standard_error": 0.096, "cells": 128, "mean_from_the_stack_with_no_layer": -0.355}, "r2SCAN": {"vacuum_step_hafnia_less_silica_eV": 1.262, "slab_gap_eV": 2.568, "highest_filled_state_shares": {"Si": 0.0, "O": 0.94, "Hf": 0.05, "Li": 0.0, "B": 0.0}, "lowest_empty_state_shares": {"Si": 0.4, "O": 0.57, "Hf": 0.01, "Li": 0.02, "B": 0.0}, "threshold_shift_V": -2.529, "largest_force_left_eV_per_angstrom": 0.095, "dopants": {"B": {"effective_coordination_number": 2.94, "oxygen_bond_angstrom": 1.368, "share_of_its_oxygens_on_Si": 0.53, "share_of_its_oxygens_on_Hf": 0.35}, "Li": {"effective_coordination_number": 2.43, "oxygen_bond_angstrom": 1.92, "share_of_its_oxygens_on_Si": 0.75, "share_of_its_oxygens_on_Hf": 0.5}}, "Si_O_Si_bridges": 38, "oxygens_on_one_Si": 19, "O_O_bonds": 0}, "structure_from_the_learned_potentials": {"cell_angstrom": [10.5, 10.5, 28.0], "elements": "Si O Si O O O O O O Si O O Si O O O Si O O O Si O O O Si O O O O O Si O Si Si Si Si Si Si O O O O O Si Si O O O Si O O Si O Si Si O O Si O Si O O O O Si O O O O O Si O O O O Hf O O O O Hf O O Hf O Hf Hf O O O O O Hf O Hf O Hf O Hf Hf Hf O Hf O Hf O Hf O Hf O O Hf O O Hf O Hf O O O O O O Hf Hf Hf Hf O O O O Hf O O O O O O O O O Hf O O O Li O Li B O B O B O B O O B O B O O", "tags": "110101100111101110000000111110101111000111001001001010011001101110010001122221121222121211112112111212122211222112112211121112211222222211112212111111111111111111", "positions_angstrom": [[2.111, 4.546, 15.668], [7.073, 2.109, 13.049], [9.562, 9.841, 6.358], [4.84, 5.826, 14.056], [8.583, 8.67, 5.75], [1.716, 4.768, 11.684], [3.301, 2.492, 11.006], [3.155, 3.699, 7.913], [9.185, 4.072, 5.654], [3.922, 2.726, 14.28], [3.736, 0.439, 9.431], [4.811, 7.94, 15.553], [7.864, 7.209, 9.356], [2.905, 9.26, 7.646], [3.039, 10.394, 11.78], [5.73, 3.654, 9.626], [2.903, 9.636, 9.16], [1.441, 1.63, 7.349], [7.373, 2.01, 5.833], [2.531, 6.176, 7.363], [7.741, 3.559, 6.284], [5.068, 5.57, 7.643], [2.299, 7.861, 5.423], [6.284, 1.317, 8.104], [3.915, 0.989, 11.025], [1.215, 3.118, 9.655], [9.324, 6.624, 9.114], [2.666, 1.805, 13.899], [8.001, 10.48, 11.884], [8.574, 0.166, 7.375], [9.817, 7.504, 13.987], [7.752, 3.458, 7.94], [5.385, 6.451, 15.456], [6.815, 2.61, 9.021], [5.489, 5.17, 10.226], [7.038, 1.266, 11.683], [7.122, 0.737, 6.848], [2.515, 6.272, 5.746], [0.587, 4.054, 7.369], [0.999, 0.19, 13.348], [5.475, 0.9, 11.359], [3.919, 5.533, 9.759], [2.121, 0.061, 5.445], [1.067, 1.28, 5.78], [1.462, 5.879, 12.891], [4.037, 5.784, 5.269], [10.129, 0.573, 5.446], [2.09, 8.647, 10.022], [3.575, 5.255, 8.198], [0.416, 9.106, 6.87], [6.69, 6.128, 9.726], [7.108, 8.424, 6.449], [2.125, 5.254, 14.219], [5.492, 5.781, 6.083], [1.964, 9.177, 6.32], [7.938, 8.239, 10.642], [4.286, 3.752, 13.09], [1.657, 3.068, 8.085], [7.347, 8.009, 8.009], [1.83, 3.211, 11.194], [10.385, 6.12, 13.273], [6.373, 9.893, 6.29], [9.757, 8.629, 12.771], [1.924, 7.386, 12.503], [8.921, 9.239, 11.442], [0.985, 2.749, 5.071], [1.237, 5.369, 5.198], [7.581, 2.025, 10.326], [6.233, 7.219, 5.817], [6.572, 4.59, 5.756], [0.334, 4.105, 5.768], [10.302, 9.518, 10.625], [4.037, 9.439, 18.909], [2.297, 8.058, 21.109], [0.534, 3.124, 22.924], [4.046, 6.944, 21.395], [5.792, 5.538, 20.91], [0.522, 1.338, 19.282], [4.082, 1.395, 19.323], [7.55, 0.318, 22.86], [5.854, 10.347, 18.9], [4.042, 3.128, 22.922], [0.541, 0.315, 22.866], [4.04, 1.693, 21.397], [9.307, 1.082, 17.246], [0.546, 6.941, 21.402], [0.332, 2.439, 17.502], [7.538, 3.127, 22.92], [9.172, 3.598, 17.377], [6.204, 8.516, 17.874], [8.77, 8.613, 17.722], [2.299, 1.359, 17.334], [9.288, 4.277, 22.497], [8.998, 4.466, 11.345], [5.664, 5.105, 18.716], [2.284, 0.281, 20.912], [9.225, 10.389, 18.856], [2.226, 5.66, 16.838], [7.504, 2.5, 17.436], [2.288, 4.276, 22.497], [2.209, 10.378, 18.748], [5.79, 2.809, 21.102], [0.178, 7.842, 17.304], [4.039, 5.568, 22.863], [0.536, 1.691, 21.395], [4.052, 8.376, 22.924], [9.278, 5.187, 18.696], [0.452, 9.367, 18.787], [5.791, 4.278, 22.491], [7.546, 8.377, 22.922], [5.797, 8.061, 21.1], [4.166, 7.929, 17.507], [0.611, 6.674, 19.191], [9.289, 5.537, 20.916], [2.204, 5.337, 18.852], [3.825, 4.034, 18.794], [9.299, 9.529, 22.493], [9.3, 8.059, 21.108], [0.675, 4.04, 18.805], [0.12, 8.028, 15.245], [2.264, 8.599, 17.336], [0.551, 8.374, 22.929], [7.563, 9.306, 19.523], [4.173, 2.352, 17.585], [1.368, 9.248, 12.017], [7.541, 1.693, 21.391], [5.799, 9.526, 22.492], [7.455, 4.24, 18.992], [4.988, 6.009, 16.995], [5.794, 0.284, 20.91], [7.537, 5.57, 22.869], [7.546, 6.944, 21.396], [4.043, 0.318, 22.865], [2.287, 2.805, 21.112], [9.295, 0.284, 20.905], [2.282, 5.533, 20.914], [7.526, 1.366, 19.211], [5.709, 1.036, 17.306], [3.981, 6.648, 19.202], [5.483, 5.324, 11.832], [0.54, 5.566, 22.874], [2.298, 9.526, 22.497], [5.783, 3.574, 17.327], [9.288, 2.811, 21.103], [8.018, 4.845, 13.64], [0.148, 7.983, 9.332], [8.257, 7.171, 14.206], [9.539, 4.833, 9.587], [4.874, 4.975, 13.008], [9.658, 6.184, 17.097], [7.526, 8.208, 18.512], [3.51, 3.552, 15.665], [1.554, 1.403, 13.19], [7.565, 6.852, 19.095], [8.606, 4.713, 12.488], [0.969, 3.47, 15.89], [7.438, 2.274, 15.402], [6.626, 2.082, 14.386], [5.237, 1.866, 14.591], [7.754, 5.95, 14.465], [1.023, 2.268, 12.224], [6.891, 5.812, 15.471]]}, "structure_after_r2SCAN": {"cell_angstrom": [10.5, 10.5, 28.0], "elements": "Si O Si O O O O O O Si O O Si O O O Si O O O Si O O O Si O O O O O Si O Si Si Si Si Si Si O O O O O Si Si O O O Si O O Si O Si Si O O Si O Si O O O O Si O O O O O Si O O O O Hf O O O O Hf O O Hf O Hf Hf O O O O O Hf O Hf O Hf O Hf Hf Hf O Hf O Hf O Hf O Hf O O Hf O O Hf O Hf O O O O O O Hf Hf Hf Hf O O O O Hf O O O O O O O O O Hf O O O Li O Li B O B O B O B O O B O B O O", "tags": "110101100111101110000000111110101111000111001001001010011001101110010001122221121222121211112112111212122211222112112211121112211222222211112212111111111111111111", "positions_angstrom": [[1.83, 4.304, 15.625], [6.942, 2.107, 12.996], [9.562, 9.841, 6.358], [4.741, 5.649, 14.02], [8.583, 8.67, 5.75], [1.581, 4.665, 11.632], [3.208, 2.363, 10.975], [3.155, 3.699, 7.913], [9.185, 4.072, 5.654], [3.735, 2.603, 14.211], [3.729, 0.334, 9.434], [4.366, 7.7, 15.523], [7.805, 7.202, 9.381], [2.905, 9.26, 7.646], [2.98, 10.254, 11.74], [5.698, 3.648, 9.572], [2.877, 9.54, 9.184], [1.441, 1.63, 7.349], [7.373, 2.01, 5.833], [2.531, 6.176, 7.363], [7.741, 3.559, 6.284], [5.068, 5.57, 7.643], [2.299, 7.861, 5.423], [6.284, 1.317, 8.104], [3.864, 0.878, 11.027], [1.174, 3.068, 9.626], [9.263, 6.588, 9.194], [2.52, 1.653, 13.79], [7.982, 10.482, 11.882], [8.574, 0.166, 7.375], [9.635, 7.373, 13.91], [7.752, 3.458, 7.94], [5.128, 6.3, 15.455], [6.803, 2.61, 9.012], [5.454, 5.134, 10.232], [6.981, 1.234, 11.659], [7.122, 0.737, 6.848], [2.515, 6.272, 5.746], [0.587, 4.054, 7.369], [0.846, 0.064, 13.257], [5.432, 0.813, 11.324], [3.896, 5.53, 9.758], [2.121, 0.061, 5.445], [1.067, 1.28, 5.78], [1.294, 5.741, 12.87], [4.037, 5.784, 5.269], [10.129, 0.573, 5.446], [2.011, 8.534, 9.973], [3.575, 5.255, 8.198], [0.416, 9.106, 6.87], [6.615, 6.144, 9.747], [7.108, 8.424, 6.449], [1.892, 5.049, 14.183], [5.492, 5.781, 6.083], [1.964, 9.177, 6.32], [7.841, 8.273, 10.618], [4.078, 3.646, 13.02], [1.657, 3.068, 8.085], [7.347, 8.009, 8.009], [1.751, 3.105, 11.172], [10.205, 6.0, 13.168], [6.373, 9.893, 6.29], [9.666, 8.526, 12.719], [1.807, 7.234, 12.49], [8.867, 9.22, 11.432], [0.985, 2.749, 5.071], [1.237, 5.369, 5.198], [7.536, 1.998, 10.312], [6.233, 7.219, 5.817], [6.572, 4.59, 5.756], [0.334, 4.105, 5.768], [10.25, 9.463, 10.602], [3.653, 9.078, 18.85], [1.908, 7.67, 21.015], [0.145, 2.736, 22.83], [3.657, 6.556, 21.302], [5.402, 5.149, 20.816], [0.148, 0.98, 19.164], [3.702, 1.025, 19.217], [7.161, -0.071, 22.767], [5.479, 9.982, 18.804], [3.653, 2.74, 22.828], [0.151, -0.073, 22.773], [3.65, 1.305, 21.304], [8.953, 0.731, 17.157], [0.157, 6.553, 21.308], [-0.012, 2.084, 17.39], [7.148, 2.739, 22.826], [8.84, 3.256, 17.291], [5.813, 8.16, 17.779], [8.393, 8.255, 17.625], [1.938, 1.022, 17.224], [8.899, 3.889, 22.403], [8.702, 4.365, 11.46], [5.312, 4.75, 18.629], [1.895, -0.108, 20.818], [8.842, 10.024, 18.766], [1.917, 5.423, 16.791], [7.16, 2.175, 17.404], [1.898, 3.888, 22.403], [1.821, 10.034, 18.666], [5.4, 2.42, 21.008], [-0.183, 7.502, 17.28], [3.649, 5.18, 22.77], [0.146, 1.302, 21.301], [3.663, 7.988, 22.83], [8.931, 4.844, 18.585], [0.066, 8.996, 18.773], [5.402, 3.89, 22.397], [7.156, 7.989, 22.828], [5.407, 7.672, 21.007], [3.733, 7.578, 17.477], [0.218, 6.292, 19.092], [8.9, 5.149, 20.822], [1.844, 4.943, 18.793], [3.447, 3.671, 18.68], [8.91, 9.141, 22.399], [8.91, 7.67, 21.015], [0.332, 3.664, 18.697], [-0.104, 7.81, 15.212], [1.865, 8.31, 17.284], [0.161, 7.985, 22.836], [7.18, 8.931, 19.434], [3.808, 1.987, 17.5], [1.301, 9.11, 12.0], [7.152, 1.305, 21.297], [5.409, 9.138, 22.398], [7.106, 3.876, 18.889], [4.692, 5.701, 16.908], [5.404, -0.104, 20.816], [7.148, 5.181, 22.775], [7.156, 6.556, 21.302], [3.653, -0.071, 22.772], [1.898, 2.417, 21.018], [8.905, -0.105, 20.812], [1.893, 5.144, 20.82], [7.146, 0.99, 19.121], [5.341, 0.683, 17.198], [3.596, 6.268, 19.116], [5.439, 5.161, 11.831], [0.151, 5.178, 22.78], [1.908, 9.138, 22.404], [5.424, 3.224, 17.248], [8.899, 2.423, 21.01], [7.82, 4.741, 13.799], [0.106, 7.935, 9.343], [8.055, 7.099, 14.037], [9.503, 4.875, 9.874], [4.755, 4.822, 12.975], [9.317, 5.84, 16.968], [7.134, 7.847, 18.415], [3.252, 3.349, 15.596], [1.396, 1.282, 13.109], [7.174, 6.48, 18.978], [8.365, 4.58, 12.63], [0.7, 3.212, 15.817], [7.22, 2.046, 15.355], [6.44, 1.957, 14.316], [5.053, 1.736, 14.439], [7.55, 5.936, 14.5], [0.885, 2.154, 12.141], [6.712, 5.932, 15.53]]}, "run_times": ["melt and quench of 2 cells with the learned potential PET-MAD, 64 runs (162 atoms): 2,270 to 5,914 s each on 4 vCPUs (AMD EPYC, Intel Xeon).", "r²SCAN relaxation, 128 runs (162 atoms): 100 to 643 s each on 16 vCPUs (AMD EPYC, Intel Xeon).", "HSE06 single point, 4 runs (162 atoms): 391 to 588 s each on 16 vCPUs (AMD EPYC)."]}